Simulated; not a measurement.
{"material": "CdS₀.₇₅Te₀.₂₅/In₀.₉₃₇₅Al₀.₀₆₂₅As₀.₆₈₇₅P₀.₃₁₂₅ on GaSb(110)", "family": "junctions between semiconductors of different families", "design": {"substrate": "GaSb", "face": "110", "first": "CdS0.75Te0.25", "second": "In0.9375Al0.0625As0.6875P0.3125"}, "junction": "CdS₀.₇₅Te₀.₂₅/In₀.₉₃₇₅Al₀.₀₆₂₅As₀.₆₈₇₅P₀.₃₁₂₅ on GaSb(110)", "substrate": "GaSb", "face": "110", "method": "VASP. Each layer is strained to the substrate's lattice and relaxed in r²SCAN+rVV10. Its band edges are HSE06's, plus the shift that spin–orbit coupling gives the valence edge in r²SCAN. A superlattice of the two, relaxed in r²SCAN, lines them up. An alloy's conduction edge is the centre of its lowest unfolded valley. Its valence edge comes from the centre of its cell's three top levels, split again by the standard three-band formula, with its parents' calculated splitting under this strain and the cell's own strength of spin–orbit coupling.", "check_against_measurements": {"summary": "Against 14 measured junctions between families, the barrier for holes missed by 0.38 eV on average and by up to 0.75. Ten have germanium or its tin alloy as one side, six of them from one laboratory, and all ten steps came out too large in size. Only two join a III–V to a II–VI, and both came out about 0.2 eV too small. The other two, with silicon and copper chloride, came out 0.6 eV too small, and silicon-rich layers were left out of these rules after that was seen. Ten were measured on (001), where the offset depends on the interface's make-up, and all were calculated on (110). Barriers for electrons missed by 0.34 on average, their changes were no better than predicting none, and the gaps weren't scored.", "properties": {"barrier for holes": {"bar": "missed, with values 0.38 eV off on average against a bar of 0.34, though its error in a change is 0.17 where predicting no change has 0.49", "least_change_taken_as_resolved": "0.65 eV"}}, "failed": {"barrier for electrons": "an error in a change of 0.34 eV, against a bar of 0.17 and 0.33 for predicting no change"}}, "limits": "The atoms are at rest and the interfaces abrupt. Each layer is taken as coherent and uniform, whether or not it could be grown so. This method's gaps are mostly too small, by up to about 0.3 eV in cubic III–V compounds, 0.5 in cubic II–VI ones and 0.9 in ZnO, so it can close a narrow gap that is really open. Real interfaces between families mix and dope each other, which is left out. Against the centre of the top levels in cells of 256 atoms, in r²SCAN without spin–orbit coupling, an alloy's valence edge was mostly within 0.04 eV, but up to 0.12 too low in alloys of very unlike anions, whose highest, partly localised level lay up to 0.18 above it. The small cell also mixes the valleys, so the conduction edge can lie 0.3 eV above the cell's lowest level, and is then uncertain by about 0.1.", "definition": "A barrier is the step in energy that a carrier meets in passing from the first layer into the second, as the mean of the superlattice's two interfaces. For electrons it is the second layer's conduction edge less the first's, and for holes the first layer's valence edge less the second's.", "barriers_eV": {"HSE06": {"electrons": -0.266, "holes": -0.664}, "HSE06 with spin–orbit coupling": {"electrons": -0.266, "holes": -0.599}}, "alignment_as_calculated": "of type I, with both carriers in the second layer, though its smaller barrier is near enough to zero for the method's error to change the type", "first_layer": {"material": "CdS0.75Te0.25", "cell": "one special quasirandom structure of 32 atoms", "unstrained_a_by_Vegards_law_A": 6.029, "mean_strain_in_plane_percent": 1.33, "strain_along_growth_axis_percent": -1.44, "mean_tensile_stress_in_plane_GPa": 1.2, "mean_bond_lengths_A": {"Cd–S": 2.571, "Cd–Te": 2.795}, "band_gap_eV": {"HSE06": 1.461, "HSE06 with spin–orbit coupling": 1.353}, "HSE06_valleys_above_conduction_edge_eV": {"Γ": [0.0], "L": [1.68, 1.68, 1.84, 1.84], "X": [2.27, 2.27, 2.18], "Δ": [2.37, 2.37, 2.3]}, "splitting_of_top_two_valence_bands_from_its_parents_under_this_strain_eV": 0.081, "small_cells_own_highest_level_above_the_valence_edge_eV": 0.108, "structure_before_relaxing": {"cell_A": [[8.639, 0.0, 0.0], [0.0, 12.218, 0.0], [0.0, 0.0, 8.459]], "symbols": ["Cd", "S", "Cd", "S", "Cd", "S", "Cd", "S", "Cd", "S", "Cd", "S", "Cd", "Te", "Cd", "S", "Cd", "S", "Cd", "S", "Cd", "Te", "Cd", "Te", "Cd", "S", "Cd", "S", "Cd", "Te", "Cd", "S"], "positions_A": [[0.0, 0.0, 1.057], [0.0, 1.527, 3.172], [2.16, 3.054, 3.172], [2.16, 4.582, 1.057], [0.0, 0.0, 5.287], [0.0, 1.527, 7.402], [2.16, 3.054, 7.402], [2.16, 4.582, 5.287], [0.0, 6.109, 1.057], [0.0, 7.636, 3.172], [2.16, 9.164, 3.172], [2.16, 10.691, 1.057], [0.0, 6.109, 5.287], [0.0, 7.636, 7.402], [2.16, 9.164, 7.402], [2.16, 10.691, 5.287], [4.32, 0.0, 1.057], [4.32, 1.527, 3.172], [6.48, 3.054, 3.172], [6.48, 4.582, 1.057], [4.32, 0.0, 5.287], [4.32, 1.527, 7.402], [6.48, 3.054, 7.402], [6.48, 4.582, 5.287], [4.32, 6.109, 1.057], [4.32, 7.636, 3.172], [6.48, 9.164, 3.172], [6.48, 10.691, 1.057], [4.32, 6.109, 5.287], [4.32, 7.636, 7.402], [6.48, 9.164, 7.402], [6.48, 10.691, 5.287]]}, "structure_after_relaxing": {"cell_A": [[8.639, 0.0, 0.0], [0.0, 12.218, 0.0], [0.0, 0.0, 8.404]], "symbols": ["Cd", "S", "Cd", "S", "Cd", "S", "Cd", "S", "Cd", "S", "Cd", "S", "Cd", "Te", "Cd", "S", "Cd", "S", "Cd", "S", "Cd", "Te", "Cd", "Te", "Cd", "S", "Cd", "S", "Cd", "Te", "Cd", "S"], "positions_A": [[0.014, -0.012, 1.073], [0.028, 1.502, 3.128], [2.154, 2.951, 3.14], [2.136, 4.551, 1.126], [0.0, 0.029, 5.226], [0.045, 1.483, 7.374], [2.018, 3.163, 7.36], [2.135, 4.532, 5.176], [-0.005, 5.984, 1.214], [0.019, 7.709, 3.106], [2.148, 9.133, 3.135], [2.125, 10.756, 1.151], [0.156, 6.139, 5.089], [0.021, 7.699, 7.392], [2.159, 9.486, 7.357], [2.125, 10.761, 5.15], [4.313, -0.16, 1.2], [4.282, 1.5, 3.125], [6.471, 2.81, 3.033], [6.498, 4.549, 1.146], [4.322, -0.118, 5.093], [4.292, 1.503, 7.369], [6.643, 3.021, 7.511], [6.496, 4.564, 5.194], [4.319, 5.957, 1.192], [4.298, 7.697, 3.111], [6.492, 9.102, 3.152], [6.516, 10.747, 1.146], [4.157, 6.106, 5.109], [4.299, 7.703, 7.391], [6.482, 9.447, 7.341], [6.516, 10.759, 5.147]]}}, "second_layer": {"material": "In0.9375Al0.0625As0.6875P0.3125", "cell": "one special quasirandom structure of 32 atoms", "unstrained_a_by_Vegards_law_A": 5.997, "mean_strain_in_plane_percent": 1.87, "strain_along_growth_axis_percent": -1.25, "mean_tensile_stress_in_plane_GPa": 2.3, "mean_bond_lengths_A": {"Al–As": 2.499, "Al–P": 2.44, "In–As": 2.649, "In–P": 2.586}, "band_gap_eV": {"HSE06": 0.532, "HSE06 with spin–orbit coupling": 0.488}, "HSE06_valleys_above_conduction_edge_eV": {"Γ": [0.0], "L": [0.96, 0.95, 1.19, 1.2], "X": [1.53, 1.53, 1.49], "Δ": [1.59, 1.59, 1.58]}, "splitting_of_top_two_valence_bands_from_its_parents_under_this_strain_eV": 0.157, "small_cells_own_highest_level_above_the_valence_edge_eV": 0.007, "structure_before_relaxing": {"cell_A": [[8.639, 0.0, 0.0], [0.0, 12.218, 0.0], [0.0, 0.0, 8.387]], "symbols": ["In", "As", "In", "As", "In", "P", "In", "P", "In", "As", "In", "As", "In", "As", "In", "As", "In", "P", "In", "As", "In", "P", "In", "As", "In", "As", "In", "As", "Al", "As", "In", "P"], "positions_A": [[0.0, 0.0, 1.048], [0.0, 1.527, 3.145], [2.16, 3.054, 3.145], [2.16, 4.582, 1.048], [0.0, 0.0, 5.242], [0.0, 1.527, 7.339], [2.16, 3.054, 7.339], [2.16, 4.582, 5.242], [0.0, 6.109, 1.048], [0.0, 7.636, 3.145], [2.16, 9.164, 3.145], [2.16, 10.691, 1.048], [0.0, 6.109, 5.242], [0.0, 7.636, 7.339], [2.16, 9.164, 7.339], [2.16, 10.691, 5.242], [4.32, 0.0, 1.048], [4.32, 1.527, 3.145], [6.48, 3.054, 3.145], [6.48, 4.582, 1.048], [4.32, 0.0, 5.242], [4.32, 1.527, 7.339], [6.48, 3.054, 7.339], [6.48, 4.582, 5.242], [4.32, 6.109, 1.048], [4.32, 7.636, 3.145], [6.48, 9.164, 3.145], [6.48, 10.691, 1.048], [4.32, 6.109, 5.242], [4.32, 7.636, 7.339], [6.48, 9.164, 7.339], [6.48, 10.691, 5.242]]}, "structure_after_relaxing": {"cell_A": [[8.639, 0.0, 0.0], [0.0, 12.218, 0.0], [0.0, 0.0, 8.375]], "symbols": ["In", "As", "In", "As", "In", "P", "In", "P", "In", "As", "In", "As", "In", "As", "In", "As", "In", "P", "In", "As", "In", "P", "In", "As", "In", "As", "In", "As", "Al", "As", "In", "P"], "positions_A": [[0.005, 0.039, 1.004], [0.005, 1.573, 3.166], [2.225, 3.058, 3.209], [2.165, 4.556, 1.039], [-0.045, -0.01, 5.272], [0.004, 1.569, 7.297], [2.183, 3.02, 7.262], [2.274, 4.647, 5.245], [-0.005, 6.08, 1.048], [-0.005, 7.65, 3.156], [2.179, 9.142, 3.158], [2.178, 10.718, 1.041], [0.048, 6.035, 5.235], [-0.005, 7.65, 7.314], [2.185, 9.133, 7.31], [2.168, 10.745, 5.24], [4.316, 0.067, 1.045], [4.32, 1.538, 3.158], [6.421, 3.031, 3.168], [6.475, 4.558, 1.037], [4.361, 0.023, 5.237], [4.321, 1.542, 7.312], [6.464, 2.993, 7.301], [6.371, 4.658, 5.245], [4.323, 6.089, 1.04], [4.318, 7.556, 3.254], [6.456, 9.17, 3.204], [6.462, 10.715, 1.041], [4.271, 6.048, 5.241], [4.318, 7.557, 7.214], [6.449, 9.162, 7.266], [6.467, 10.738, 5.241]]}}, "superlattice_before_relaxing": {"cell_A": [[8.639, 0.0, 0.0], [0.0, 12.218, 0.0], [0.0, 0.0, 33.557]], "symbols": ["Cd", "S", "Cd", "S", "Cd", "S", "Cd", "S", "Cd", "S", "Cd", "S", "Cd", "Te", "Cd", "S", "Cd", "S", "Cd", "S", "Cd", "Te", "Cd", "Te", "Cd", "S", "Cd", "S", "Cd", "Te", "Cd", "S", "Cd", "S", "Cd", "S", "Cd", "S", "Cd", "S", "Cd", "S", "Cd", "S", "Cd", "Te", "Cd", "S", "Cd", "S", "Cd", "S", "Cd", "Te", "Cd", "Te", "Cd", "S", "Cd", "S", "Cd", "Te", "Cd", "S", "In", "As", "In", "As", "In", "P", "In", "P", "In", "As", "In", "As", "In", "As", "In", "As", "In", "P", "In", "As", "In", "P", "In", "As", "In", "As", "In", "As", "Al", "As", "In", "P", "In", "As", "In", "As", "In", "P", "In", "P", "In", "As", "In", "As", "In", "As", "In", "As", "In", "P", "In", "As", "In", "P", "In", "As", "In", "As", "In", "As", "Al", "As", "In", "P"], "positions_A": [[0.014, 12.206, 1.073], [0.028, 1.502, 3.128], [2.154, 2.951, 3.14], [2.136, 4.551, 1.126], [0.0, 0.029, 5.226], [0.045, 1.483, 7.374], [2.018, 3.163, 7.36], [2.135, 4.532, 5.176], [8.634, 5.984, 1.214], [0.019, 7.709, 3.106], [2.148, 9.133, 3.135], [2.125, 10.756, 1.151], [0.156, 6.139, 5.089], [0.021, 7.699, 7.392], [2.159, 9.486, 7.357], [2.125, 10.761, 5.15], [4.313, 12.058, 1.2], [4.282, 1.5, 3.125], [6.471, 2.81, 3.033], [6.498, 4.549, 1.146], [4.322, 12.1, 5.093], [4.292, 1.503, 7.369], [6.643, 3.021, 7.511], [6.496, 4.564, 5.194], [4.319, 5.957, 1.192], [4.298, 7.697, 3.111], [6.492, 9.102, 3.152], [6.516, 10.747, 1.146], [4.157, 6.106, 5.109], [4.299, 7.703, 7.391], [6.482, 9.447, 7.341], [6.516, 10.759, 5.147], [0.014, 12.206, 9.477], [0.028, 1.502, 11.532], [2.154, 2.951, 11.543], [2.136, 4.551, 9.53], [0.0, 0.029, 13.629], [0.045, 1.483, 15.778], [2.018, 3.163, 15.764], [2.135, 4.532, 13.58], [8.634, 5.984, 9.618], [0.019, 7.709, 11.51], [2.148, 9.133, 11.539], [2.125, 10.756, 9.555], [0.156, 6.139, 13.493], [0.021, 7.699, 15.795], [2.159, 9.486, 15.761], [2.125, 10.761, 13.553], [4.313, 12.058, 9.603], [4.282, 1.5, 11.529], [6.471, 2.81, 11.437], [6.498, 4.549, 9.549], [4.322, 12.1, 13.496], [4.292, 1.503, 15.773], [6.643, 3.021, 15.915], [6.496, 4.564, 13.598], [4.319, 5.957, 9.596], [4.298, 7.697, 11.514], [6.492, 9.102, 11.555], [6.516, 10.747, 9.549], [4.157, 6.106, 13.512], [4.299, 7.703, 15.795], [6.482, 9.447, 15.745], [6.516, 10.759, 13.551], [0.005, 0.039, 17.811], [0.005, 1.573, 19.974], [2.225, 3.058, 20.016], [2.165, 4.556, 17.846], [8.595, 12.208, 22.08], [0.004, 1.569, 24.105], [2.183, 3.02, 24.069], [2.274, 4.647, 22.052], [8.634, 6.08, 17.855], [8.635, 7.65, 19.964], [2.179, 9.142, 19.966], [2.178, 10.718, 17.848], [0.048, 6.035, 22.042], [8.635, 7.65, 24.121], [2.185, 9.133, 24.117], [2.168, 10.745, 22.047], [4.316, 0.067, 17.852], [4.32, 1.538, 19.965], [6.421, 3.031, 19.975], [6.475, 4.558, 17.844], [4.361, 0.023, 22.045], [4.321, 1.542, 24.119], [6.464, 2.993, 24.108], [6.371, 4.658, 22.052], [4.323, 6.089, 17.848], [4.318, 7.556, 20.062], [6.456, 9.17, 20.011], [6.462, 10.715, 17.849], [4.271, 6.048, 22.049], [4.318, 7.557, 24.021], [6.449, 9.162, 24.073], [6.467, 10.738, 22.048], [0.005, 0.039, 26.186], [0.005, 1.573, 28.349], [2.225, 3.058, 28.391], [2.165, 4.556, 26.221], [8.595, 12.208, 30.455], [0.004, 1.569, 32.48], [2.183, 3.02, 32.444], [2.274, 4.647, 30.427], [8.634, 6.08, 26.23], [8.635, 7.65, 28.339], [2.179, 9.142, 28.341], [2.178, 10.718, 26.223], [0.048, 6.035, 30.417], [8.635, 7.65, 32.496], [2.185, 9.133, 32.492], [2.168, 10.745, 30.422], [4.316, 0.067, 26.227], [4.32, 1.538, 28.34], [6.421, 3.031, 28.351], [6.475, 4.558, 26.22], [4.361, 0.023, 30.42], [4.321, 1.542, 32.494], [6.464, 2.993, 32.483], [6.371, 4.658, 30.427], [4.323, 6.089, 26.223], [4.318, 7.556, 28.437], [6.456, 9.17, 28.386], [6.462, 10.715, 26.224], [4.271, 6.048, 30.424], [4.318, 7.557, 32.396], [6.449, 9.162, 32.448], [6.467, 10.738, 30.424]]}, "superlattice_after_relaxing": {"cell_A": [[8.639, 0.0, 0.0], [0.0, 12.218, 0.0], [0.0, 0.0, 33.557]], "symbols": ["Cd", "S", "Cd", "S", "Cd", "S", "Cd", "S", "Cd", "S", "Cd", "S", "Cd", "Te", "Cd", "S", "Cd", "S", "Cd", "S", "Cd", "Te", "Cd", "Te", "Cd", "S", "Cd", "S", "Cd", "Te", "Cd", "S", "Cd", "S", "Cd", "S", "Cd", "S", "Cd", "S", "Cd", "S", "Cd", "S", "Cd", "Te", "Cd", "S", "Cd", "S", "Cd", "S", "Cd", "Te", "Cd", "Te", "Cd", "S", "Cd", "S", "Cd", "Te", "Cd", "S", "In", "As", "In", "As", "In", "P", "In", "P", "In", "As", "In", "As", "In", "As", "In", "As", "In", "P", "In", "As", "In", "P", "In", "As", "In", "As", "In", "As", "Al", "As", "In", "P", "In", "As", "In", "As", "In", "P", "In", "P", "In", "As", "In", "As", "In", "As", "In", "As", "In", "P", "In", "As", "In", "P", "In", "As", "In", "As", "In", "As", "Al", "As", "In", "P"], "positions_A": [[0.012, 12.14, 0.931], [0.036, 1.374, 3.062], [2.158, 2.842, 3.069], [2.165, 4.483, 1.07], [0.001, -0.056, 5.171], [0.043, 1.401, 7.311], [2.022, 3.074, 7.272], [2.134, 4.441, 5.085], [8.632, 5.958, 1.046], [0.027, 7.63, 3.021], [2.157, 9.069, 3.074], [2.166, 10.64, 1.028], [0.155, 6.054, 4.997], [0.02, 7.604, 7.306], [2.163, 9.386, 7.272], [2.129, 10.682, 5.078], [4.315, 12.117, 0.888], [4.284, 1.381, 2.988], [6.48, 2.695, 2.931], [6.474, 4.473, 1.053], [4.325, 12.02, 4.982], [4.294, 1.412, 7.271], [6.638, 2.939, 7.404], [6.501, 4.466, 5.074], [4.326, 5.989, 1.009], [4.298, 7.621, 3.029], [6.489, 9.022, 3.083], [6.476, 10.628, 1.025], [4.161, 6.011, 5.01], [4.302, 7.601, 7.3], [6.48, 9.35, 7.253], [6.516, 10.675, 5.068], [0.013, 12.113, 9.407], [0.026, 1.404, 11.466], [2.155, 2.852, 11.442], [2.138, 4.461, 9.439], [-0.001, -0.084, 13.556], [0.046, 1.377, 15.726], [2.002, 3.123, 15.704], [2.13, 4.431, 13.475], [8.634, 5.895, 9.535], [0.019, 7.609, 11.44], [2.153, 9.031, 11.435], [2.129, 10.665, 9.462], [0.151, 6.031, 13.421], [0.022, 7.672, 15.691], [2.167, 9.492, 15.702], [2.126, 10.665, 13.438], [4.315, 11.979, 9.517], [4.284, 1.401, 11.464], [6.472, 2.718, 11.341], [6.498, 4.455, 9.451], [4.321, 11.993, 13.435], [4.291, 1.448, 15.699], [6.661, 2.964, 15.88], [6.501, 4.451, 13.513], [4.321, 5.867, 9.512], [4.3, 7.588, 11.45], [6.488, 9.004, 11.459], [6.513, 10.654, 9.458], [4.161, 5.98, 13.446], [4.298, 7.665, 15.687], [6.474, 9.451, 15.702], [6.512, 10.662, 13.446], [0.011, 0.097, 17.987], [-0.002, 1.711, 20.067], [2.224, 3.173, 20.088], [2.139, 4.597, 17.875], [8.595, 12.295, 22.146], [0.004, 1.657, 24.177], [2.181, 3.112, 24.157], [2.275, 4.747, 22.142], [8.636, 6.099, 18.049], [8.63, 7.745, 20.074], [2.174, 9.219, 20.024], [2.159, 10.812, 17.935], [0.048, 6.129, 22.15], [8.635, 7.75, 24.217], [2.182, 9.235, 24.204], [2.169, 10.828, 22.117], [4.311, 0.053, 18.149], [4.323, 1.67, 20.113], [6.418, 3.164, 20.072], [6.491, 4.604, 17.897], [4.358, 0.114, 22.159], [4.32, 1.638, 24.22], [6.467, 3.083, 24.202], [6.368, 4.764, 22.164], [4.313, 6.069, 18.025], [4.319, 7.642, 20.154], [6.458, 9.261, 20.076], [6.481, 10.814, 17.935], [4.266, 6.149, 22.152], [4.315, 7.662, 24.113], [6.45, 9.258, 24.161], [6.464, 10.826, 22.128], [0.004, 0.132, 26.263], [0.005, 1.663, 28.424], [2.224, 3.151, 28.481], [2.163, 4.65, 26.31], [8.595, 12.313, 30.539], [0.002, 1.642, 32.58], [2.184, 3.051, 32.488], [2.272, 4.742, 30.527], [8.632, 6.171, 26.317], [8.636, 7.744, 28.419], [2.178, 9.239, 28.437], [2.175, 10.812, 26.316], [0.05, 6.146, 30.505], [8.629, 7.676, 32.626], [2.174, 9.127, 32.528], [2.166, 10.835, 30.534], [4.315, 0.155, 26.312], [4.32, 1.633, 28.409], [6.422, 3.124, 28.443], [6.473, 4.65, 26.312], [4.359, 0.126, 30.483], [4.324, 1.608, 32.558], [6.464, 3.036, 32.503], [6.373, 4.762, 30.513], [4.323, 6.183, 26.302], [4.316, 7.65, 28.509], [6.456, 9.264, 28.477], [6.462, 10.808, 26.314], [4.267, 6.151, 30.499], [4.321, 7.594, 32.49], [6.458, 9.163, 32.475], [6.467, 10.83, 30.525]]}, "run_times": ["r²SCAN+rVV10 relaxation of a strained layer in VASP, 2 runs (32 atoms): 1,588 to 2,209 s each on 16 vCPUs (Intel Xeon).", "r²SCAN and HSE06 levels of a strained layer in VASP, 2 runs (32 atoms): 1,886 to 2,093 s each on 16 vCPUs (Intel Xeon).", "r²SCAN levels of a strained layer, without and with spin–orbit coupling, in VASP, 2 runs (32 atoms): 632 to 913 s each on 16 vCPUs (AMD EPYC).", "r²SCAN relaxation of the superlattice in VASP (128 atoms): 4,367 s on 60 vCPUs (AMD EPYC)."]}